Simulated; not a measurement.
{"formula": "Lu2BiO2", "space_group": "I4/mmm", "property": "vacancy", "of": {"defect": "O vacancy", "charge": 0}, "method": {"name": "r²SCAN supercell, relaxed in a fixed cell", "program": "dft", "known_error": "In 25 pure metals the vacancy's energy was 0.3 eV from the measured one on average and up to 1.1 eV off, and O's in twelve oxides 0.8 eV and up to 1.9; no alloy or metallic compound was checked, and of magnetic compounds only two oxides, whose O vacancies were 0.3 and 0.9 eV too high."}, "notes": ["It is in a supercell of 60 atoms that repeats every 10.7 Å.", "Its cell was run without spin, so no moment was looked for. The defect shifts the Fermi level of so small a cell, so the energy can lie 0.5 eV above a lone defect's.", "In the compound the chemical potential of O is at most its element's, and wherever it is lower, the vacancy costs less by as much.", "The values leave out spin–orbit coupling."], "caution": "Some of these results are doubtful; see the notes after them.", "structure": {"cell": {"a": 3.791, "c": 13.222}, "sites": [["Lu", "4e", 0, 0, 0.3313], ["Bi", "2a", 0, 0, 0], ["O", "4d", 0, 0.5, 0.25]], "relaxed_in": "r²SCAN", "starting_structure": "a guess, made by putting other elements into another crystal's structure, and relaxing or resizing it with learned potentials"}, "values": {"formation_energy_with_its_atom_put_in_its_element_eV": 6.57, "the_same_with_no_atom_moved_eV": 6.8, "element_as": "O₂ molecules", "change_of_net_moment_muB": null}, "ground_state": {"method": "r²SCAN", "program": "dft", "energy_above_hull_meV_per_atom": 0, "magnetic_order": "none"}, "notes_on_the_results": {"notes": ["The energy with no atom moved is rough, since it adds the gain by relaxing as found on the relaxation's coarser k-points.", "Relaxing moves the nearest atoms: 4 Lu by 0.25 Å outwards.", "The final run's finer k-points raised the vacancy's energy by 0.10 eV, which is included. A learned potential (PET-OMat) gave DFT its first guess, and found no other low minimum by pushing the atoms around this vacancy."]}, "run_times": {"this_property": ["The learned potential PET-OMat, relaxations of a supercell with a vacancy (59 atoms, 1 defect position): 74 s on 16 vCPUs (AMD EPYC).", "r²SCAN relaxation in a fixed cell, 2 runs (16 k-points, 5 steps): 52 s (59 atoms) and 75 s (60 atoms) on 16 vCPUs (Intel Xeon).", "r²SCAN single point, 3 runs: from 32 s (5 atoms, 1,728 k-points) to 3.4 min (59 atoms, 144 k-points) on 16 vCPUs (Intel Xeon), summing to 4.8 min.", "r²SCAN single point (5 atoms, 192 k-points): 7 s on 4 vCPUs (Intel Xeon).", "Together these used 2.2 vCPU-hours.", "Its runs, timed or not, include those on the perfect crystal, but not any shared ones behind its element's energy."]}}